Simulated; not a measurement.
{"formula": "WPt", "space_group": "Pmma", "property": "optical response and colour of a metal", "method": {"name": "r²SCAN", "program": "dft", "known_error": "In our tests on 21 metals, its reflectance near 633 nm missed the measured one by 4 percentage points in the median, but by 19 to 28 in copper, TiN and AuAl₂, and in an earlier test by 38 in VN."}, "notes": ["The spectrum is that of independent particles, without local fields or spin–orbit coupling. The free electrons' damping isn't calculated, but taken as 0.1 eV. The transitions between bands are smeared by 0.1 eV, and their lifetimes, which would smooth peaks and dips, are left out.", "A reflectance is a flat surface's at normal incidence, and the colour is that of its mirror reflection in daylight. They and ε are means over polarisations. The film is free-standing and has that mean ε, and the sunlight is AM1.5G. The sphere is far smaller than the wavelength, and a value for a range is a mean over photon energy. The dip is the lowest clear local minimum from 390 to 750 nm, and its place is only rough.", "The lowest plasmon is taken as the first energy at which ε₁ rises through zero with an ε₂ under 2, or under 5 if that zero is sharp. The strongest peak of energy loss can lie far higher. Over 8 eV ε₁ often grazes zero, so the plasmon can be many eV wide, and another zero could have counted. Its energy hasn't been tested against measurement."], "values": {"unscreened_plasma_energy_of_free_electrons_eV": 5.22, "least_unscreened_plasma_energy_over_polarisations_eV": 3.18, "polarisation_of_plasmon_and_onset": "along b", "lowest_plasmon_eV": 14.56, "interband_onset_eV": null, "reflectance_percent": {"450 nm": 52, "550 nm": 52, "633 nm": 55, "650 nm": 56}, "permittivity_at_633_nm": {"ε1": 5.6, "ε2": 25}, "dip_in_reflectance": {"wavelength_nm": 490, "reflectance_percent": 49}, "interband_ε2": {"0.5 eV": 41, "0.75 eV": 34, "1 eV": 32, "1.25 eV": 36, "1.5 eV": 28, "2 eV": 24, "3 eV": 26, "5 eV": 15}, "colour_CIELAB": {"L*": 77, "a*": 3, "b*": 1, "C*": 3}, "sunlight_absorbed_by_an_opaque_piece_percent": 42, "daylight_through_a_10_nm_film_percent": 20, "width_of_hyperbolic_range_eV": 0.0, "absorption_of_a_small_sphere_in_water_um2_per_um3": {"400 to 700 nm": 9.1, "700 to 1350 nm": 3.9}, "mean_interband_ε2_from_800_to_2500_nm": 34}, "structure": {"cell": {"a": 4.485, "b": 2.74, "c": 4.963}, "sites": [["W", "2e", 0.25, 0, 0.1626], ["Pt", "2f", 0.25, 0.5, 0.6626]], "relaxed_in": "r²SCAN", "starting_structure": "a calculated one from the Alexandria database"}, "ground_state": {"method": "r²SCAN", "program": "dft", "energy_above_hull_meV_per_atom": 18, "magnetic_order": "none"}, "notes_on_the_results": {"notes": ["The free electrons' plasma energy is 5.22 eV (5.3 along a, 6.6 along b and 3.2 along c). The plasmon is given for light polarised along b, where the crystal conducts best. That polarisation's ε₁ first rises through zero at 2.15 eV, but with an ε₂ of 20 that is too damped to count as a plasmon. The lowest zero that is sharp, or has little loss, is the plasmon at 14.56 eV.", "Up to 8 eV, the mean ε₂ of the transitions between bands has a local peak of 26 at 3.0 eV. For light polarised along b, the ε₂ of the transitions between bands is already over 1 at 0.3 eV, the lowest energy that is looked at, so no onset is given. A clear window, in which it stays under 1 just above the plasmon, is looked for only where the plasmon lies under 5 eV.", "At 633 nm, by axis, ε is 4.7 + 28i along a, −2.5 + 23i along b and 15 + 24i along c. Depending on the polarisation, it reflects 56% along a, 58% along b and 52% along c, a contrast of 6 points.", "The absorption of a small sphere of it in water has no strong, clear peak between 0.5 and 5 eV, but rises to 34 μm² per μm³ by 5 eV. The sphere's plasmon needs ε₁ near −3.5 and a small ε₂.", "From 0.51 eV to 2.15 eV, ε₁ is negative for one polarisation and positive for another, and that is the widest of several such stretches. But to count as hyperbolic it has to be larger in size than ε₂ in both, and no such range is 0.05 eV wide. Within that stretch it comes nearest at 0.79 eV, where ε is −8.5 + 41i along a, −37 + 40i along b and 15 + 35i along c."]}, "run_times": {"this_property": ["r²SCAN single point with independent-particle optics (4 atoms, 924 k-points, 40 empty bands): 20 min on 4 vCPUs (AMD EPYC)."]}}